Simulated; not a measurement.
{"formula": "Zr3IrZn2", "space_group": "P-3m1", "property": "orbital make-up of the electronic states", "method": {"name": "r²SCAN, with Löwdin's projections of the states", "program": "our DFT code", "known_error": "In our tests on 61 crystals, our DFT code and VASP agreed within 0.05 eV on a centre and 1 point on a share nine times in ten, but another choice of orbitals often changes a share by 10 to 60% of itself, and typically moves a centre by 0.1 eV, or by 0.3 for an early metal's d and 0.7 for a metal's p."}, "notes": ["Our DFT code projects the states on free atoms' orbitals, made orthogonal by Löwdin's method, and our own script averages over energy, so counts and shares are approximate.", "A shell's centre is the mean energy of the middle 80% of its filled states, over all its element's atoms, and its marks are the means around their 10% and 90% points. Its count includes its share of the bonds, so a formally empty shell has one too.", "In our tests against measurement (in arXiv:1505.05245 and arXiv:2007.11150), r²SCAN put the d states of Zn and Cd 1.6 to 3.2 eV too high.", "Energies are from the Fermi level, and states are counted down to −12 eV, or −17 for Zr 4d and Zn 3d. A shell may have gaps between its marks, so its centre is a mean and needn't be a level. Weight in a distant band can pull a mark far out, and the centre too.", "Densities of states are of both spins, and are converged to about 5%, except beside narrow peaks and in dips. Those at the Fermi level are averaged over about 0.1 eV, so beside a steep edge they take in its tail.", "The rest of the states lies in shells that aren't named, such as most elements' outer s, or in no orbital, as between the atoms. Most metals' empty p shells aren't projected on, so their neighbours' counts and shares take in part of that weight.", "These states are calculated without spin–orbit coupling, which would split Ir 5d."], "values": {"filled_shells": {"Zr 4d": {"electrons_per_atom": 3.3, "centre_eV": -2.49, "lower_mark_eV": -5.4, "upper_mark_eV": -0.5}, "Ir 5d": {"electrons_per_atom": 7.9, "centre_eV": -3.57, "lower_mark_eV": -4.5, "upper_mark_eV": -2.3}, "Zn 3d": {"electrons_per_atom": 9.9, "centre_eV": -7.77, "lower_mark_eV": -7.9, "upper_mark_eV": -7.6}}, "states_at_the_fermi_level_per_eV_per_atom": 0.64, "mean_states_per_eV_per_atom_in_ranges_from_the_fermi_level": {"−1.5 to 0 eV": 0.54, "−0.3 to 0 eV": 0.48, "0 to 0.3 eV": 0.86, "0 to 1.5 eV": 1.04}, "shares_at_the_fermi_level_percent": {"Zr 4d": 67, "Ir 5d": 20, "the rest": 12}, "states_at_the_fermi_level_per_eV_per_atom_of_its_element": {"Zr 4d": 0.86, "Ir 5d": 0.77, "Zn 3d": 0.009}}, "structure": {"cell": {"a": 4.674, "c": 5.754}, "sites": [["Zr", "1a", 0, 0, 0], ["Zr", "2d", "1/3", "2/3", 0.3335], ["Ir", "1b", 0, 0, 0.5], ["Zn", "2d", "1/3", "2/3", 0.8346]], "relaxed_in": "r²SCAN", "starting_structure": "a calculated one from the Alexandria database"}, "ground_state": {"method": "r²SCAN", "program": "our DFT code", "energy_above_hull_meV_per_atom": 86, "magnetic_order": "none"}, "notes_on_the_results": {"notes": ["Within 1.5 eV of the Fermi level the density of states, per eV and atom and averaged over about 0.1 eV, is highest (1.63) at +0.65 eV. It stays above half of that from +0.08 to +0.97 eV. Within 1.5 eV of the Fermi level it is lowest (0.43) at −0.25 eV."]}, "run_times": {"this_property": ["Our DFT code, r²SCAN single point with density of states (6 atoms, 486 k-points, 3,072-point k-mesh for the density of states): 10 s on 16 vCPUs (AMD EPYC)."]}}